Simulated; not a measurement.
{"formula": "Li2AgZnF6", "space_group": "P1", "property": "magnetic ground state among collinear orders", "method": {"name": "r²SCAN", "program": "dft", "known_error": "On insulators without a U in our tests, it told rightly whether a magnet has a net moment or is an antiferromagnet in 124 of 135, missed measured ordered moments by 0.4 μB on average, and gave an order to 9 of 22 that really have none. Its competing phases and elements may have used any of our builds. Put on one zero, their energies agreed within 0.13 meV per atom in nine of ten, but about one magnetic run in fifty ended in another state."}, "notes": ["The moments are spins alone, and a site's is that within a sphere whose radius is about 0.4 of its atom's shortest bond.", "A label such as F1 counts that element's sites, in the structure's order."], "caution": "Some of these results are doubtful; see the notes after them.", "values": {"magnetic_order": "antiferromagnetic", "kind_of_order_is_decided_in_this_method": true, "net_moment_μB_per_formula_unit": 0.0, "site_moments_μB": {"Ag": [0.57, -0.57], "F1": [0.1, -0.1], "F4": [0.09, -0.09], "F5": [0.09, -0.09], "F6": [0.09, -0.09]}, "list_of_orders": [{"order": "the ground state's order (spins opposed in none of the Ag–Ag pairs at 5.12 Å, all at 5.27 Å and all at 5.45 Å)", "energy_meV_per_magnetic_atom": -1.6}, {"order": "spins opposed in none of the Ag–Ag pairs at 5.12 Å, none at 5.27 Å and all at 5.45 Å", "energy_meV_per_magnetic_atom": -1.4}, {"order": "spins opposed in all of the Ag–Ag pairs at 5.12 Å, none at 5.27 Å and all at 5.45 Å", "energy_meV_per_magnetic_atom": -1.1}, {"order": "spins opposed in all of the Ag–Ag pairs at 5.12 Å, all at 5.27 Å and all at 5.45 Å", "energy_meV_per_magnetic_atom": -1.0}, {"order": "parallel spins", "energy_meV_per_magnetic_atom": 0}]}, "structure": {"cell": {"a": 5.118, "b": 5.273, "c": 5.453, "alpha": 64.54, "beta": 89.72, "gamma": 61.42}, "sites": [["Li", "1a", 0, 0, 0], ["Li", "1a", 0.4756, 0.9792, 0.5128], ["Ag", "1a", 0.761, 0.4316, 0.3694], ["Zn", "1a", 0.2668, 0.4309, 0.8802], ["F", "1a", 0.0355, 0.5882, 0.1463], ["F", "1a", 0.214, 0.8729, 0.7207], ["F", "1a", 0.3132, 0.003, 0.1684], ["F", "1a", 0.5273, 0.2426, 0.6499], ["F", "1a", 0.6791, 0.2268, 0.1459], ["F", "1a", 0.8632, 0.5628, 0.66]], "relaxed_in": "r²SCAN", "starting_structure": "a calculated one from the Alexandria database"}, "ground_state": {"method": "r²SCAN", "program": "dft", "energy_above_hull_meV_per_atom": 40}, "notes_on_the_results": {"notes": ["By their coarse meshes of k-points, the list's energies can be several meV off.", "Spins are parallel out to 5.12 Å, and opposed in all of the Ag–Ag pairs at 5.27 Å and in all at 5.31 Å. The spins form alternating (011) layers, 4.3 Å apart.", "This is the lowest state found from nine collinear starts. The list's distances and energies, per Ag, are from rougher runs with fewer k-points, on the structure relaxed from parallel spins. With the full k-points, and relaxed only where that promised a gain, this state lies 1.6 meV per Ag below parallel spins. Relaxing this order promised next to no gain, so its structure is the one to which the parallel start relaxed. The list leaves out further states, from −0.5 up.", "Without a U, the gap in r²SCAN of a compound with moments on an open d shell can be several times too narrow."]}}